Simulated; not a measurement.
{"formula": "PbSe", "space_group": "Fm-3m", "property": "relaxed structure and ground state", "method": {"name": "BLYP", "program": "dft", "in_general": "The crystal is relaxed with density functional theory in a plane-wave PAW code, using BLYP, a GGA functional, with spin. DFT starts from a learned potential's guess (PET-MAD or PET-OMat) where that lies near the starting structure, and from the starting structure too where the guess goes far. A few collinear magnetic orders are tried wherever a moment survives, and the relaxation keeps the starting symmetry unless such an order lowers it. All this is at 0 K, for perfectly ordered crystals, without zero-point energy, spin–orbit coupling, a Hubbard U or long-range dispersion forces.", "caveats": ["Spin–orbit coupling, which is left out, may narrow or close this gap. In our tests on 186 insulators with lead, pooled over methods from PBE and r²SCAN to hybrids and G₀W₀, it took 0.3 eV off the gap in the median, and up to 1.4."]}, "values": {"volume_Å3_per_atom": 32.12, "density_g_per_cm3": 7.4, "formation_energy_eV_per_atom": -0.608, "band_gap_eV": 0.69, "least_direct_gap_eV": 0.69, "magnetic_order": "none"}, "structure": {"cell": {"a": 6.358}, "sites": [["Pb", "4a", 0, 0, 0], ["Se", "4b", 0.5, 0.5, 0.5]], "relaxed_in": "BLYP", "starting_structure": "a measured one from the Crystallography Open Database", "before_relaxation": {"space_group": "Fm-3m", "cell": {"a": 6.121}, "sites": [["Pb", "4a", 0, 0, 0], ["Se", "4b", 0.5, 0.5, 0.5]]}}, "measured": ["Measured at 298 K: a = 6.121 Å (Noda et al., Acta Crystallographica C, 1987; COD 9011360). The relaxed volume is 12.1% larger."], "notes_on_the_results": {"notes": ["Relaxed PbSe: space group Fm-3m, 2 atoms in the primitive cell, 32.12 Å³ per atom, 7.40 g/cm³", "Neighbours: Pb has 6 Se at 3.18 Å [PbSe₆ octahedron]. Se has 6 Pb at 3.18 Å.", "Formation energy: −0.608 eV per atom, from fcc Pb (space group Fm-3m) and trigonal Se (space group P3_121).", "Magnetism: no moments survive from a start with parallel spins.", "Band gap (BLYP): 0.69 eV, direct, at L. Spin–orbit coupling, which is left out, may narrow or close this gap. In our tests on 186 insulators with lead, pooled over methods from PBE and r²SCAN to hybrids and G₀W₀, it took 0.3 eV off the gap in the median, and up to 1.4."]}, "run_times": {"this_calculation": ["BLYP single point (2 atoms, 6×6×6 k-mesh, spin-polarised): 2 s on 4 vCPUs (Intel Xeon).", "BLYP relaxation, 3 runs (2 atoms): from 2 s (7×7×7 k-mesh, 3 steps) to 3 s (9×9×9 k-mesh, 3 steps) on 4 vCPUs (Intel Xeon), summing to 8 s.", "BLYP single point with band energies, 2 runs (2 atoms, 7×7×7 k-mesh): 1 s (bands at 3 k-points) and 2 s (bands at 73 k-points) on 4 vCPUs (Intel Xeon).", "Together these used 52 vCPU-seconds."]}}